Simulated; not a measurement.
{"formula": "Zr10Sn3Bi3", "space_group": "P-62m", "property": "orbital make-up of the electronic states", "method": {"name": "r²SCAN, with Löwdin's projections of the states", "program": "our DFT code", "known_error": "In our tests on 61 crystals, our DFT code and VASP agreed within 0.05 eV on a centre and 1 point on a share nine times in ten, but another choice of orbitals often changes a share by 10 to 60% of itself, and typically moves a centre by 0.1 eV, or by 0.3 for an early metal's d and 0.7 for a metal's p."}, "notes": ["Our DFT code projects the states on free atoms' orbitals, made orthogonal by Löwdin's method, and our own script averages over energy, so counts and shares are approximate.", "A shell's centre is the mean energy of the middle 80% of its filled states, over all its element's atoms, and its marks are the means around their 10% and 90% points. Its count includes its share of the bonds, so a formally empty shell has one too.", "Energies are from the Fermi level, and states are counted down to −17 eV. A shell may have gaps between its marks, so its centre is a mean and needn't be a level. Weight in a distant band can pull a mark far out, and the centre too.", "Densities of states are of both spins, and are converged to about 5%, except beside narrow peaks and in dips. Those at the Fermi level are averaged over about 0.1 eV, so beside a steep edge they take in its tail.", "The rest of the states lies in shells that aren't named, such as most elements' outer s, or in no orbital, as between the atoms. Most metals' empty p shells aren't projected on, so their neighbours' counts and shares take in part of that weight.", "These states are calculated without spin–orbit coupling, which would split Bi 6p and Sn 5p."], "structure": {"cell": {"a": 8.596, "c": 5.822}, "sites": [["Zr", "3f", 0.2569, 0, 0], ["Zr", "3g", 0.7574, 0, 0.5], ["Zr", "4h", "1/3", "2/3", 0.245], ["Sn", "3f", 0.6162, 0, 0], ["Bi", "3g", 0.3941, 0, 0.5]], "relaxed_in": "r²SCAN", "starting_structure": "a calculated one from the Alexandria database"}, "values": {"filled_shells": {"Zr 4d": {"electrons_per_atom": 3.2, "centre_eV": -1.9, "lower_mark_eV": -5.1, "upper_mark_eV": -0.4}, "Sn 5s": {"electrons_per_atom": 1.3, "centre_eV": -8.23, "lower_mark_eV": -8.7, "upper_mark_eV": -5.8}, "Sn 5p": {"electrons_per_atom": 3.0, "centre_eV": -2.93, "lower_mark_eV": -4.9, "upper_mark_eV": -1.7}, "Bi 6s": {"electrons_per_atom": 1.5, "centre_eV": -12.15, "lower_mark_eV": -12.4, "upper_mark_eV": -10.0}, "Bi 6p": {"electrons_per_atom": 3.5, "centre_eV": -3.82, "lower_mark_eV": -5.4, "upper_mark_eV": -2.0}}, "states_at_the_fermi_level_per_eV_per_atom": 0.6, "mean_states_per_eV_per_atom_in_ranges_from_the_fermi_level": {"−1.5 to 0 eV": 0.73, "−0.3 to 0 eV": 0.55, "0 to 0.3 eV": 1.05, "0 to 1.5 eV": 0.75}, "shares_at_the_fermi_level_percent": {"Zr 4d": 89, "Sn 5p": 2, "Bi 6p": 2, "the rest": 6}, "states_at_the_fermi_level_per_eV_per_atom_of_its_element": {"Zr 4d": 0.86, "Sn 5s": 0.01, "Sn 5p": 0.074, "Bi 6s": 0.01, "Bi 6p": 0.057}}, "ground_state": {"method": "r²SCAN", "program": "our DFT code", "energy_above_hull_meV_per_atom": 8, "magnetic_order": "none"}, "notes_on_the_results": {"notes": ["Within 1.5 eV of the Fermi level the density of states, per eV and atom and averaged over about 0.1 eV, is highest (1.31) at −1.30 eV. It stays above half of that from −1.53 to −0.83 eV, which reaches beyond those 1.5 eV. Within 1.5 eV of the Fermi level it is lowest (0.46) at −0.40 eV."]}, "run_times": {"this_property": ["Our DFT code, r²SCAN single point with density of states (16 atoms, 150 k-points, 891-point k-mesh for the density of states): 69 s on 16 vCPUs (AMD EPYC)."]}}